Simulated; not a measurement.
{"formula": "MnHf3Se8", "space_group": "R-3m", "property": "magnetic moments under pressure", "method": {"name": "r²SCAN+rVV10, from cells of slightly less and more volume with the shape and atoms relaxed, at 0 K", "program": "dft", "known_error": "In our tests of r²SCAN on three strongly magnetic metals, the net moment's fall with pressure was within 12% of the measured one in two of them, but three times too small in YFe₂, and in 29 crystals whose d ln m/d ln V was 1 or more, another meta-GGA found no magnetic order in half, and typically differed by a factor of two in the rest."}, "notes": ["Its molecules, chains or layers are only weakly bound to one another, so the modulus, and any slope per GPa, is rough.", "The values leave out spin–orbit coupling.", "The remaining notes are on the crystal's structure and ground state.", "Without a U, r²SCAN+rVV10 can turn an insulating sulfide or selenide with moments into a metal, as r²SCAN did GaV₄S₈ in our tests, though most such metals had no gap in HSE06 either.", "r²SCAN+rVV10 can give a metal moments that are too large, or that the real one lacks, and can choose the wrong order."], "values": {"log_moment_slope_with_log_volume": 0.09, "hydrostatic_bulk_modulus_GPa": 26.7}, "structure": {"cell": {"a": 7.388, "c": 18.908}, "sites": [["Mn", "3a", 0, 0, 0], ["Hf", "9e", 0.5, 0, 0], ["Se", "6c", 0, 0, 0.25], ["Se", "18h", 0.1597, 0.8403, 0.081]], "relaxed_in": "r²SCAN+rVV10", "starting_structure": "a calculated one from the Alexandria database"}, "ground_state": {"method": "r²SCAN+rVV10", "program": "dft", "energy_above_hull_meV_per_atom": 50, "magnetic_order": "ferromagnetic"}, "notes_on_the_results": {"notes": ["With 2% less and more volume (steps of 0.02 in ln V), and the shape and atoms relaxed, in the same magnetic order, the pressure changes by +0.58 and −0.48 GPa, which is a bulk modulus of 26.7 GPa. Each 1% of volume changes a by 0.13% and c by 0.73%.", "The integral of the spin density's size, which is 0.37 μB per atom, changes by −0.08% when squeezed and by +0.27% when stretched, so d ln m/d ln V is 0.09. The net moment changes by +0.003 and −0.001 μB per formula unit.", "The remaining notes are on the crystal's structure and ground state.", "The crystal's relaxation began in space group C2/m with 12 atoms in the primitive cell, and ended within 0.03 Å of the higher symmetry of space group R-3m."]}, "run_times": {"this_property": ["r²SCAN+rVV10 relaxation in a fixed cell, 7 runs (12 atoms, 7×7×7 k-mesh, spin-polarised): from 26 s (1 step) to 50 s (4 steps) on 16 vCPUs (AMD EPYC), summing to 4.7 min."]}}